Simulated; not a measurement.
{"formula": "NaAgPuI6", "space_group": "P312", "property": "relaxed structure and formation energy", "method": {"name": "r²SCAN+U (U = 1 eV on Pu)", "program": "dft", "known_error": "On 18 oxides and halides of Np and Pu in our tests, each left out of the fit of its elements' energies, it missed measured formation enthalpies by 0.04 eV per atom on average, but, partly against estimated enthalpies, it put some halides 0.05 to 0.27 too low."}, "notes": ["A learned potential took the relaxation's first steps, and DFT finished it. No distortion of lower symmetry was looked for, except any that an order of spins or orbitals brings, so the crystal may be unstable against one.", "The values with spin–orbit coupling rest on a further run, with no atom moved and the spins started along c. All the others leave it out.", "The hull is built from a list of measured and predicted phases of these elements, in the same method. Most of those were relaxed by a learned potential and then loosely by DFT, which in a few left the potential's cell as it was.", "The energies of the metals with a U, and of O₂, F₂ and Cl₂, each have a shift that is fitted to measured formation enthalpies.", "The density takes Pu's mass number as 244.", "The formation energy is relative to bcc Na, fcc Ag, Pu's fitted energy and solid I₂.", "Our list of phases has no other structure of this formula, so none was compared.", "The moments on plutonium are the spins alone, without the orbital moment, which opposes the spin and is usually as large or larger. The real moments on plutonium, and their order, may be quite different, or they may vanish. With five 5f electrons plutonium's real moment is about 1 μB at most, and with six it is zero, so a larger spin here doesn't mean a larger real moment.", "Plutonium has no stable isotope, so this crystal is radioactive.", "Its gap is called direct or indirect in the zone of the magnetic cell, which is twice as large as the crystal's primitive cell and folds its bands.", "The formation energy isn't corrected for spin–orbit coupling.", "In our tests on NpO₂ and PuO₂, the gap in r²SCAN+U was 0.9 to 1.4 eV too narrow (against the measured gaps in McCleskey et al., J. Appl. Phys. 113, 013515, 2013).", "r²SCAN+U can choose the wrong magnetic order, or give one to a crystal that really has none."], "caution": "Some of these results are doubtful; see the notes after them.", "values": {"formation_energy_eV_per_atom": -0.993, "energy_above_hull_meV_per_atom": 68, "band_gap_eV": 0.27, "gap_is_direct": false, "least_direct_gap_eV": 0.28, "density_g_per_cm3": 5.24, "volume_Å3_per_atom": 39.99, "magnetic_order": "antiferromagnetic", "kind_of_order_is_decided_in_this_method": true, "net_moment_μB_per_formula_unit": 0.0, "band_gap_with_spin_orbit_eV": 0.36, "dimensions_of_bonding": 3, "is_polar": false, "nearest_neighbours_Å": {"Pu–I": 3.02, "Ag–I": 3.06, "Na–I": 3.22}, "neighbours": {"Na": "6 I at 3.22 Å [NaI₆ octahedron]", "Ag": "6 I at 3.06 Å [AgI₆ octahedron]", "Pu": "6 I at 3.02 Å [PuI₆ octahedron]", "I": "1 Pu at 3.02 Å, 1 Ag at 3.06 Å and 1 Na at 3.22 Å"}, "lowest_mixture_of_other_formulas": [{"formula": "PuI3", "space_group": "R-3", "share_of_atoms": 0.444, "formation_energy_eV_per_atom": -1.49, "structure_is_from": "Alexandria"}, {"formula": "AgI", "space_group": "P6_3mc", "share_of_atoms": 0.222, "formation_energy_eV_per_atom": -0.311, "structure_is_from": "the Materials Project"}, {"formula": "NaI", "space_group": "Fm-3m", "share_of_atoms": 0.222, "formation_energy_eV_per_atom": -1.484, "structure_is_from": "the Materials Project"}, {"formula": "I2", "share_of_atoms": 0.111}], "energy_above_that_mixture_meV_per_atom": 68}, "structure": {"cell": {"a": 7.538, "c": 7.314}, "sites": [["Na", "1a", 0, 0, 0], ["Ag", "1d", "1/3", "2/3", 0.5], ["Pu", "1f", "2/3", "1/3", 0.5], ["I", "6l", 0.3507, 0.0046, 0.2555]], "relaxed_in": "r²SCAN+U (U = 1 eV on Pu)", "before_relaxation": {"source": "a calculated one from the Alexandria database", "space_group": "P312", "cell": {"a": 7.643, "c": 7.258}, "sites": [["Na", "1a", 0, 0, 0], ["Ag", "1d", "1/3", "2/3", 0.5], ["Pu", "1f", "2/3", "1/3", 0.5], ["I", "6l", 0.352, 0.0042, 0.2583]]}}, "notes_on_the_results": {"notes": ["Through its 6 I, Na shares corners with 6 Ag and 6 Pu. Through its 6 I, Ag shares edges with 3 Pu, and corners with 6 Na. Through its 6 I, Pu shares edges with 3 Ag, and corners with 6 Na.", "Occupations of the f shells' natural orbitals, out of 1 for each spin, with U = 1 eV on Pu: Pu, majority 0.99 × 4, 0.32, 0.31, 0.15 and minority 0.08 × 2, 0.07, 0.03, 0.02 × 2, 0.00. These 5f orbitals are found without spin–orbit coupling, which would mix them, so the real states are combinations of them.", "The electrons with a U may settle in several states, and this is the lowest that a search found in this cell.", "Spin–orbit coupling changes the gap by at most a third, and on average narrows the direct gaps by under a third of the least one, so the bands are taken not to be inverted by it. Its band edges weren't searched for again with spin–orbit coupling, so its gap with that may be too wide."]}, "run_times": {"relaxation_and_ground_state": ["The learned potential PET-OMat, first guess at the structure, which DFT may not use (9 atoms): 8 s on 4 vCPUs (AMD EPYC).", "r²SCAN+U single point, 7 runs (spin-polarised): from 26 s (9 atoms, 4×4×4 k-mesh, light settings) to 2.6 min (9 atoms, 36 k-points) on 4 vCPUs, summing to 7.6 min.", "r²SCAN+U single point, 2 runs (18 atoms, 32 k-points, spin-polarised, light settings): 35 to 70 s each on 16 vCPUs.", "r²SCAN+U search for the lowest filling of the orbitals, 2 runs (spin-polarised, light settings): 31 s (18 atoms, 4 k-points) and 2.4 min (9 atoms, 2×2×2 k-mesh) on 4 vCPUs (AMD EPYC).", "r²SCAN+U relaxation, 4 runs (spin-polarised): from 38 s (9 atoms, 5×5×5 k-mesh, 2 steps) to 3.3 min (18 atoms, 90 k-points, 2 steps) on 16 vCPUs (AMD EPYC), summing to 5.8 min.", "r²SCAN+U single point with band energies, 3 runs (18 atoms, spin-polarised): from 59 s (16 k-points, bands at 15 k-points) to 4.2 min (90 k-points, bands at 90 k-points) on 16 vCPUs (AMD EPYC), summing to 9.2 min.", "r²SCAN+U+SOC single point with band energies (18 atoms, 16 k-points, bands at 15 k-points): 6.0 min on 16 vCPUs (AMD EPYC).", "Together these used 6.8 vCPU-hours."]}}